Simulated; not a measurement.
{"formula": "C14H19NO", "space_group": "P2_1", "property": "orbital make-up of the electronic states", "method": {"name": "r²SCAN+rVV10, with Löwdin's projections of the states", "program": "our DFT code", "known_error": "In our tests on 61 crystals, our DFT code and VASP agreed within 0.05 eV on a centre and 1 point on a share nine times in ten, but another choice of orbitals often changes a share by 10 to 60% of itself, and typically moves a centre by 0.1 eV, or by 0.3 for an early metal's d and 0.7 for a metal's p."}, "notes": ["Our DFT code projects the states on free atoms' orbitals, made orthogonal by Löwdin's method, and our own script averages over energy, so counts and shares are approximate.", "A shell's centre is the mean energy of the middle 80% of its filled states, over all its element's atoms, and its marks are the means around their 10% and 90% points. Its count includes its share of the bonds, so a formally empty shell has one too.", "What a shell has below the lowest energy that is counted, as in the 2s bands of N, O and F, is left out, so its count can be short.", "Energies are from the valence-band top, and states are counted down to −12 eV. A shell may have gaps between its marks, so its centre is a mean and needn't be a level. Weight in a distant band can pull a mark far out, and the centre too.", "The shares of the highest filled and the lowest empty state are means over any states that are degenerate with them. Those within 0.3 eV can differ, since a flatter band nearby can outweigh that state.", "The rest of the states lies in shells that aren't named, such as most elements' outer s, or in no orbital, as between the atoms.", "The remaining notes are on the crystal's structure and ground state.", "In a crystal of molecules, the gap in r²SCAN+rVV10 was typically 35 to 45% narrower than by G₀W₀ in our tests."], "structure": {"cell": {"a": 4.914, "b": 11.476, "c": 10.573, "beta": 102.87}, "sites": [["C", "2a", -0.0061, -0.002, 0.1972], ["C", "2a", 0.0257, 0.6139, 0.2515], ["C", "2a", 0.0552, 0.5856, 0.7176], ["C", "2a", 0.119, 0.5902, 0.0239], ["C", "2a", 0.1122, 0.0833, 0.4072], ["C", "2a", 0.1778, 0.4889, 0.9389], ["C", "2a", 0.2118, 0.7542, 0.8709], ["C", "2a", 0.1972, 0.5598, 0.1666], ["C", "2a", 0.2768, 0.6776, 0.7611], ["C", "2a", 0.282, 0.7016, 0.0066], ["C", "2a", 0.3196, 0.7557, 0.6507], ["C", "2a", 0.3202, 0, 0.4425], ["C", "2a", 0.3611, 0.9198, 0.35], ["C", "2a", 0.409, 0.3316, 0.6218], ["H", "2a", 0.0094, 0.2794, 0.1554], ["H", "2a", -0.0095, 0.7064, 0.2287], ["H", "2a", 0.1048, 0.1106, 1.0012], ["H", "2a", 0.0825, 0.1474, 0.4779], ["H", "2a", 0.1395, 0.8128, 0.6171], ["H", "2a", 0.1263, 0.6023, 0.3534], ["H", "2a", 0.1265, 0.4063, 0.9793], ["H", "2a", 0.1788, 0.0711, 0.768], ["H", "2a", 0.2494, 0.7678, 0.0763], ["H", "2a", 0.3323, 0.8349, 0.874], ["H", "2a", 0.2568, 0.3494, 0.6805], ["H", "2a", 0.3014, 0.334, 0.5199], ["H", "2a", 0.3542, 0.7053, 0.5682], ["H", "2a", 0.4011, 0.4867, 0.9395], ["H", "2a", 0.4752, 0.6322, 0.8001], ["H", "2a", 0.4478, 0.9974, 0.5405], ["H", "2a", 0.4996, 0.8121, 0.6843], ["H", "2a", 0.505, 0.6798, 0.0321], ["H", "2a", 0.4893, 0.2437, 0.6461], ["O", "2a", 0.3947, 0.4962, 0.21], ["N", "2a", 0.1974, 0.9189, 0.2302]], "relaxed_in": "r²SCAN+rVV10", "starting_structure": "a measured one from the Crystallography Open Database"}, "values": {"filled_shells": {"C 2p": {"electrons_per_atom": 2.9, "centre_eV": -4.49, "lower_mark_eV": -8.4, "upper_mark_eV": -1.4}, "H 1s": {"electrons_per_atom": 0.7, "centre_eV": -4.71, "lower_mark_eV": -9.2, "upper_mark_eV": -2.3}, "O 2p": {"electrons_per_atom": 4.6, "centre_eV": -3.37, "lower_mark_eV": -6.8, "upper_mark_eV": -0.2}, "N 2p": {"electrons_per_atom": 3.6, "centre_eV": -3.02, "lower_mark_eV": -9.0, "upper_mark_eV": -0.3}}, "shares_within_0.3_eV_of_the_valence_band_top_percent": {"C 2p": 56, "O 2p": 23, "N 2p": 13, "H 1s": 4, "the rest": 4}, "shares_within_0.3_eV_of_the_conduction_band_bottom_percent": {"C 2p": 63, "O 2p": 13, "N 2p": 12, "H 1s": 6, "the rest": 7}, "shares_of_the_highest_filled_state_percent": {"C 2p": 66, "O 2p": 14, "N 2p": 10, "H 1s": 6, "the rest": 4}, "shares_of_the_lowest_empty_state_percent": {"C 2p": 60, "O 2p": 23, "H 1s": 10, "the rest": 6}}, "ground_state": {"method": "r²SCAN+rVV10", "program": "our DFT code", "energy_above_hull_meV_per_atom": 115, "magnetic_order": "none"}, "notes_on_the_results": {"notes": ["The remaining notes are on the crystal's structure and ground state.", "Its volume ends 5% smaller than in the measured structure from which it began. The calculation leaves out thermal and zero-point expansion."]}, "run_times": {"this_property": ["Our DFT code, r²SCAN+rVV10 single point with density of states (70 atoms, 54 k-points, 360-point k-mesh for the density of states): 4.1 min on 16 vCPUs (Intel Xeon)."]}}